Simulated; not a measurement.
{"formula": "C40H28N2NiO6", "space_group": "P-1", "property": "orbital make-up of the electronic states", "method": {"name": "r²SCAN+rVV10, with Löwdin's projections of the states", "program": "our DFT code", "known_error": "In our tests on 61 crystals, our DFT code and VASP agreed within 0.05 eV on a centre and 1 point on a share nine times in ten, but another choice of orbitals often changes a share by 10 to 60% of itself, and typically moves a centre by 0.1 eV, or by 0.3 for an early metal's d and 0.7 for a metal's p."}, "notes": ["Our DFT code projects the states on free atoms' orbitals, made orthogonal by Löwdin's method, and our own script averages over energy, so counts and shares are approximate.", "A shell's centre is the mean energy of the middle 80% of its filled states, over all its element's atoms, and its marks are the means around their 10% and 90% points. Its count includes its share of the bonds, so a formally empty shell has one too.", "What a shell has below the lowest energy that is counted, as in the 2s bands of N, O and F, is left out, so its count can be short.", "Energies are from the valence-band top, and states are counted down to −12 eV. A shell may have gaps between its marks, so its centre is a mean and needn't be a level. Weight in a distant band can pull a mark far out, and the centre too.", "The shares of the highest filled and the lowest empty state are means over any states that are degenerate with them. Those within 0.3 eV can differ, since a flatter band nearby can outweigh that state.", "The rest of the states lies in shells that aren't named, such as most elements' outer s, or in no orbital, as between the atoms. Most metals' empty p shells aren't projected on, so their neighbours' counts and shares take in part of that weight.", "The remaining notes are on the crystal's structure and ground state.", "Without a U, the gap in r²SCAN+rVV10 of a compound with moments on an open d shell can be several times too narrow.", "r²SCAN+rVV10 can choose the wrong magnetic order, or give one to a crystal that really has none."], "caution": "The crystal's structure or ground state is in some doubt; see the notes after the results.", "values": {"filled_shells": {"N 2p": {"electrons_per_atom": 3.2, "centre_eV": -5.05, "lower_mark_eV": -8.3, "upper_mark_eV": -2.7}, "H 1s": {"electrons_per_atom": 0.7, "centre_eV": -6.69, "lower_mark_eV": -10.0, "upper_mark_eV": -4.2}, "Ni 3d": {"electrons_per_atom": 8.2, "centre_eV": -1.74, "lower_mark_eV": -4.6, "upper_mark_eV": -0.5}, "C 2p": {"electrons_per_atom": 2.6, "centre_eV": -5.69, "lower_mark_eV": -9.6, "upper_mark_eV": -2.2}, "O 2p": {"electrons_per_atom": 4.4, "centre_eV": -4.96, "lower_mark_eV": -8.5, "upper_mark_eV": -1.3}}, "shares_within_0.3_eV_of_the_valence_band_top_percent": {"C 2p": 41, "O 2p": 36, "Ni 3d": 20, "N 2p": 1, "the rest": 2}, "shares_within_0.3_eV_of_the_conduction_band_bottom_percent": {"C 2p": 79, "O 2p": 16, "Ni 3d": 1, "the rest": 3}, "shares_of_the_highest_filled_state_percent": {"C 2p": 41, "O 2p": 36, "Ni 3d": 22, "the rest": 1}, "shares_of_the_lowest_empty_state_percent": {"C 2p": 80, "O 2p": 16, "the rest": 3}, "other_spins_edge_below_the_valence_band_top_eV": 0.15, "other_spins_edge_above_the_conduction_band_bottom_eV": 0.0, "top_and_bottom_have_opposite_spins": true}, "structure": {"cell": {"a": 7.965, "b": 9.947, "c": 10.823, "alpha": 113.84, "beta": 96.99, "gamma": 106.4}, "sites": [["N", "2i", 0.2447, 0.061, 0.9384], ["H", "2i", 0.0246, 0.5748, 0.8999], ["H", "2i", 0.0562, 0.1143, 0.7186], ["H", "2i", 0.0869, 0.927, 0.5187], ["H", "2i", 0.1092, 0.3639, 0.926], ["H", "2i", 0.1779, 0.7225, 0.5445], ["H", "2i", 0.2107, 0.8296, 0.8146], ["H", "2i", 0.3043, 0.2971, 0.06], ["H", "2i", 0.2769, 0.8274, 0.1241], ["H", "2i", 0.3399, 0.0453, 0.3991], ["H", "2i", 0.4082, 0.5905, 0.7286], ["H", "2i", 0.3847, 0.6183, 0.9724], ["H", "2i", 0.459, 0.5657, 0.1862], ["H", "2i", 0.508, 0.1635, 0.6497], ["H", "2i", 0.5108, 0.8925, 0.7636], ["Ni", "1a", 0, 0, 0], ["C", "2i", 0.0189, 0.2055, 0.7057], ["C", "2i", 0.0001, 0.5356, 0.1907], ["C", "2i", 0.0487, 0.3466, 0.8227], ["C", "2i", 0.0619, 0.8174, 0.4263], ["C", "2i", 0.0836, 0.5583, 0.3237], ["C", "2i", 0.1164, 0.2899, 0.2382], ["C", "2i", 0.1136, 0.702, 0.4412], ["C", "2i", 0.142, 0.4403, 0.3416], ["C", "2i", 0.1833, 0.1887, 0.2798], ["C", "2i", 0.2829, 0.2511, 0.4227], ["C", "2i", 0.3039, 0.4047, 0.5176], ["C", "2i", 0.3021, 0.9507, 0.8561], ["C", "2i", 0.3567, 0.2121, 0.9953], ["C", "2i", 0.3583, 0.1646, 0.4725], ["C", "2i", 0.3964, 0.4718, 0.6586], ["C", "2i", 0.412, 0.8572, 0.1087], ["C", "2i", 0.4501, 0.2302, 0.6115], ["C", "2i", 0.4704, 0.9865, 0.8292], ["C", "2i", 0.4686, 0.3841, 0.7045], ["C", "2i", 0.4715, 0.7422, 0.0247], ["O", "2i", 0.0339, 0.2321, 0.1065], ["O", "2i", 0.1531, 0.0495, 0.1887], ["O", "2i", 0.2345, 0.4935, 0.4773]], "relaxed_in": "r²SCAN+rVV10", "starting_structure": "a measured one from the Crystallography Open Database"}, "ground_state": {"method": "r²SCAN+rVV10", "program": "our DFT code", "energy_above_hull_meV_per_atom": 211, "magnetic_order": "ferromagnetic", "kind_of_order_is_decided_in_this_method": false}, "notes_on_the_results": {"notes": ["The remaining notes are on the crystal's structure and ground state.", "Its volume ends 7% smaller than in the measured structure from which it began. The calculation leaves out thermal and zero-point expansion.", "The magnetic order is undecided, since the lowest states are too close to rank with confidence. The spins lie 8.0 Å or more apart and hardly couple, so they would be paramagnetic at all but the lowest temperatures."]}, "run_times": {"this_property": ["Our DFT code, r²SCAN+rVV10 single point with density of states (77 atoms, 36 k-points, 336-point k-mesh for the density of states, spin-polarised): 7.6 min on 16 vCPUs (AMD EPYC)."]}}